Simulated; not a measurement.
{"formula": "CaNi5In", "space_group": "R-3m", "property": "magnetic ground state among collinear orders", "method": {"name": "r²SCAN", "program": "dft", "known_error": "On metals of V to Ni other than oxides and halides in our tests, it told rightly whether a magnet has a net moment or is an antiferromagnet in 82 of 96, made strong magnets' net moments 14% too large on average, and gave moments to 13 of 22 that have no magnetic order. Its competing phases and elements may have used any of our builds. Put on one zero, their energies agreed within 0.13 meV per atom in nine of ten, but about one magnetic run in fifty ended in another state."}, "notes": ["The moments are spins alone, and a site's is that within a sphere whose radius is about 0.4 of its atom's shortest bond.", "A label such as Ca2 counts that element's sites, in the structure's order.", "Plain r²SCAN's moments in the antiferromagnetic metals that we tested were about right where the measured ones are large, but 1 to 2 μB too high where those are about 2 μB or less. Plain r²SCAN also gives moments, small or large, to many metals that have no magnetic order."], "caution": "Some of these results are doubtful; see the notes after them.", "values": {"magnetic_order": "antiferromagnetic", "kind_of_order_is_decided_in_this_method": false, "net_moment_μB_per_formula_unit": 0.0, "site_moments_μB": {"Ca2": [0.03, -0.03], "Ni1": [0.52, -0.52], "Ni2": [0.08, -0.08], "Ni3": [0.39, -0.39]}, "list_of_orders": [{"order": "the ground state's order (spins opposed in none of the Ni1–Ni3 pairs at 2.43 Å, none of the Ni1–Ni1 pairs at 2.79 Å and all of the Ni3–Ni3 pairs at 6.02 Å)", "energy_meV_per_magnetic_atom": -1.0}, {"order": "parallel spins", "energy_meV_per_magnetic_atom": 0}, {"order": "spins opposed in all of the Ni1–Ni3 pairs at 2.43 Å, all of the Ni1–Ni1 pairs at 2.79 Å and none of the Ni3–Ni3 pairs at 6.02 Å", "energy_meV_per_magnetic_atom": 12.8}]}, "structure": {"cell": {"a": 4.831, "c": 29.422}, "sites": [["Ca", "3a", 0, 0, 0], ["Ca", "3b", 0, 0, 0.5], ["Ni", "6c", 0, 0, 0.1662], ["Ni", "6c", 0, 0, 0.3004], ["Ni", "18h", 0.1658, 0.8342, 0.9005], ["In", "6c", 0, 0, 0.389]], "relaxed_in": "r²SCAN", "starting_structure": "a calculated one, made by putting other elements into a structure from the Materials Project or the Crystallography Open Database and relaxing it with the learned potential PET-OMat"}, "ground_state": {"method": "r²SCAN", "program": "dft", "energy_above_hull_meV_per_atom": 12}, "notes_on_the_results": {"notes": ["By their coarse meshes of k-points, the list's energies can be several meV off.", "The magnetic order is undecided, since the lowest states are too close to rank with confidence. One of them has a net moment of 1.4 μB per formula unit, and the values are for another. Spins are parallel out to 5.76 Å, and opposed in all of the Ni3–Ni3 pairs at 6.02 Å and in none at 6.24 Å. The spins form (001) layers 2.0 to 5.9 Å apart, three up and three down.", "This is the lowest state found from 35 collinear starts. The list's distances and energies, per magnetic atom, are from rougher runs with fewer k-points, on the structure relaxed from parallel spins. With the full k-points, and relaxed only where that promised a gain, this state lies 0.9 meV per magnetic atom below parallel spins. Relaxing this order promised next to no gain, so its structure is the one to which the parallel start relaxed. The list leaves out further states, from +15.5 up. The atoms that count as magnetic here are 4/5 of the Ni."]}}